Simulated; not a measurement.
{"formula": "CeO2", "space_group": "Fm-3m", "property": "a dopant's or impurity's charge states, levels and formation energy", "of": {"defect": "interstitial Mo"}, "series": ["Guests between the atoms in CeO2 (Fm-3m)", "Mo between the atoms in different crystals"], "results": {"r²SCAN": {"method": {"name": "r²SCAN supercell at one k-point, searched from several starting structures in PBEsol, corrected for its size, and set against HSE06's band edges, with the energies of the states that are stable or nearly so from a larger supercell of 117 atoms", "program": "VASP 6.6.1 for the supercells and the alignment of the band edges, and our DFT code for the host's permittivities, gap in HSE06 and competing phases, with our own scripts for the search, the relaxations and the size correction", "known_error": "As it's run here, against 10 measured levels of interstitials (all in Si or Ge), this method was 0.08 eV off on average, or 7% of the gap (18% at worst), where guessing mid-gap is 27% off. Any that it didn't find in the gap (2) count as at its edge. That passed our mark. As it's run here, against 33 measured levels of 4d and 5d metals on a site (21 in Si or Ge), this method was 0.18 eV off on average, or 14% of the gap (35% at worst), and mostly too high, where guessing mid-gap is 26% off. Any that it didn't find in the gap (5) count as at its edge. That passed our mark. The tests of the method as it's run here weren't blind: the calculation, and our rules for which values count, were refined after results on those cases had been seen, though nothing was fitted to them. Formation energies were checked only for 8 interstitial 3d metals in Si, and were 0.43 eV (16%) from measured ones on average, and mostly too low.", "formation_energies": "They are VASP's, all lowered by 0.09 eV, which is our DFT code's difference from it on single points at a charge of +2, each with its own elements. That is because VASP's PAW files here are lighter. At a charge of +6 the shifted energy still lies about 0.28 eV above our DFT code's."}, "values": {"host_band_gap_in_HSE06_eV": 3.63, "stable_charges": [6, 4, 2], "further_charges_may_be_stable": true, "transition_levels": [{"charges": "+6/+4", "above_valence_band_eV": 1.12, "below_conduction_band_eV": 2.5}, {"charges": "+4/+2", "above_valence_band_eV": 1.73, "below_conduction_band_eV": 1.9}], "formation_energy_with_fermi_level_at_valence_band_top_eV": {"+6": -10.17, "+5": -8.94, "+4": -7.92, "+3": -6.19, "+2": -4.46}, "formation_energy_with_fermi_level_in_mid_gap_eV": -0.84, "growth_for_these_energies": {"favours_the_defect": "most", "chemical_potentials_from_elements_at_0_K_eV": {"Mo": -0.04}, "in_equilibrium_with": ["solid CeMo₅O₈", "solid Ce₁₁O₂₀ from the Materials Project"]}, "unpaired_electrons": {"+6": 0, "+4": 2, "+2": 0}, "capture_of_a_carrier": {"charge_before": 4, "captures": "electron", "zero_phonon_line_eV": 1.9, "relaxation_energy_eV": 0.29, "mean_phonon_energy_meV": 47, "huang_rhys_factor": 6.2, "classical_barrier_to_nonradiative_capture_eV": 2.2, "emission_peak_if_radiative_eV": 1.61, "emission_width_at_300_K_eV": 0.33}}, "bader_charges": {"method": "Bader's partition of r²SCAN's density in our DFT code, on VASP's structures and spins, in units of e. They are usually much smaller than formal charges.", "by_the_cell's_charge": {"+6": {"guest": 2.7, "nearest_neighbours": [{"element": "O", "count": 4, "mean_charge": -1.04, "in_the_perfect_crystal": -1.2}]}, "+4": {"guest": 2.19, "nearest_neighbours": [{"element": "O", "count": 8, "mean_charge": -1.17, "in_the_perfect_crystal": -1.2}]}, "+2": {"guest": 1.73, "nearest_neighbours": [{"element": "O", "count": 8, "mean_charge": -1.2, "in_the_perfect_crystal": -1.2}]}}}, "second_code": {"method": "Our DFT code repeated the stable states in r²SCAN as single points on VASP's structures and spins, with its own PAW files and its own energies of the elements. It then searched each for a lower electronic state, with the spin free and the atoms held. The structures, the band edges, any change in a larger supercell and any hydrogen-like estimate are taken from the first calculation, so those aren't checked.", "levels_above_valence_band": {"(+6/+4)": {"VASP_eV": 1.12, "dft_eV": 1.2, "difference_as_percent_of_the_gap": 2.1}, "(+4/+2)": {"VASP_eV": 1.73, "dft_eV": 1.79, "difference_as_percent_of_the_gap": 1.8}}, "formation_energy_from_the_elements_in_mid_gap": {"VASP_eV": -0.79, "dft_eV": -0.88, "difference_as_percent": -11.0}, "search_by_charge": {"+6": "It found no state more than 0.05 eV lower.", "+4": "It found no state more than 0.05 eV lower.", "+2": "It found no state more than 0.05 eV lower."}}}, "HSE06": {"method": {"name": "HSE06 supercell at one k-point, with the atoms relaxed from where r²SCAN left them after a search in PBEsol, and corrected for its size, with r²SCAN's changes of energy in a larger supercell of 117 atoms", "program": "Our DFT code, after the semilocal runs in VASP 6.6.1, with our own scripts for the search, the relaxations and the size correction", "known_error": "As it's run here, against 9 measured levels of interstitials (all in Si or Ge), this method was 0.13 eV off on average, or 12% of the gap (28% at worst), where guessing mid-gap is 26% off. Any that it didn't find in the gap (2) count as at its edge. That missed our pass mark, since it lacked over a fifth of the levels. It gave no value for 1 more. As it's run here, against 33 measured levels of 4d and 5d metals on a site (21 in Si or Ge), this method was 0.12 eV off on average, or 10% of the gap (32% at worst), and mostly too high, where guessing mid-gap is 26% off. Any that it didn't find in the gap (6) count as at its edge. That passed our mark. The tests of the method as it's run here weren't blind: the calculation, and our rules for which values count, were refined after results on those cases had been seen, though nothing was fitted to them."}, "values": {"host_band_gap_eV": 3.63, "stable_charges": null, "transition_levels": [{"charges": "+6/+4", "above_valence_band_eV": 1.41, "below_conduction_band_eV": 2.22}, {"charges": "+4/+3", "above_valence_band_eV": 1.87, "below_conduction_band_eV": 1.76}, {"charges": "+3/+2", "above_valence_band_eV": 1.99, "below_conduction_band_eV": 1.64}, {"charges": "+2/+1", "above_valence_band_eV": null, "below_conduction_band_eV": null}, {"charges": "+1/0", "above_valence_band_eV": null, "below_conduction_band_eV": null}], "capture_of_a_carrier": {"charge_before": 3, "captures": "hole", "zero_phonon_line_eV": 1.87, "relaxation_energy_eV": 0.62, "mean_phonon_energy_meV": 56, "huang_rhys_factor": 11.2, "classical_barrier_to_nonradiative_capture_eV": 0.62, "emission_peak_if_radiative_eV": 1.25, "emission_width_at_300_K_eV": 0.49}}}, "DD-RSH-CAM": {"method": {"name": "DD-RSH-CAM supercell at one k-point, with the atoms relaxed from where r²SCAN left them after a search in PBEsol, and corrected for its size, with r²SCAN's changes of energy in a larger supercell of 117 atoms", "program": "Our DFT code, after the semilocal runs in VASP 6.6.1, with our own scripts for the search, the relaxations and the size correction", "known_error": "As it's run here, against 9 measured levels of interstitials (all in Si or Ge), this method was 0.23 eV off on average, or 20% of the gap (54% at worst), and mostly too high, where guessing mid-gap is 26% off. Any that it didn't find in the gap (2) count as at its edge. That missed our pass mark, since it lacked over a fifth of the levels. It gave no value for 1 more. As it's run here, against 31 measured levels of 4d and 5d metals on a site (21 in Si or Ge), this method was 0.17 eV off on average, or 13% of the gap (32% at worst), and mostly too high, where guessing mid-gap is 25% off. Any that it didn't find in the gap (6) count as at its edge. That passed our mark. It gave no value for 2 more. The tests of the method as it's run here weren't blind: the calculation, and our rules for which values count, were refined after results on those cases had been seen, though nothing was fitted to them."}, "values": {"host_band_gap_eV": 5.13, "stable_charges": null, "transition_levels": [{"charges": "+6/+4", "above_valence_band_eV": 1.65, "below_conduction_band_eV": 3.48}, {"charges": "+4/+3", "above_valence_band_eV": 2.27, "below_conduction_band_eV": 2.87}, {"charges": "+3/+2", "above_valence_band_eV": 2.39, "below_conduction_band_eV": 2.75}, {"charges": "+2/+1", "above_valence_band_eV": null, "below_conduction_band_eV": null}, {"charges": "+1/0", "above_valence_band_eV": null, "below_conduction_band_eV": null}], "capture_of_a_carrier": {"charge_before": 3, "captures": "electron", "zero_phonon_line_eV": 2.75, "relaxation_energy_eV": 0.52, "mean_phonon_energy_meV": 54, "huang_rhys_factor": 9.5, "classical_barrier_to_nonradiative_capture_eV": 2.4, "emission_peak_if_radiative_eV": 2.23, "emission_width_at_300_K_eV": 0.45}}}}, "agreement": "This defect has no settled list of stable charges in HSE06 or DD-RSH-CAM, so the functionals aren't compared on those, or on whether it has donor or acceptor levels. Of the levels that can be compared, (+6/+4) differs most: r²SCAN, HSE06 and DD-RSH-CAM put it 31%, 39% and 32% of the way up their gaps, and differ by 8% of the gap. Levels that aren't settled in HSE06 and DD-RSH-CAM are left out of this comparison, and may differ more. These results aren't independent: the hybrids start from r²SCAN's structures and spins, or from each other's, and try no other charge, and r²SCAN takes HSE06's band edges.", "formation_energy_from_the_elements_in_mid_gap": {"about": "The guest comes from its element at 0 K, and any atom that it replaces returns to its own, so no compound limits their chemical potentials. The Fermi level is in the middle of HSE06's gap, and each method has its own lowest charge there. The elements have r²SCAN's structures and magnetic orders in each method, but for weak moments and moves worth under 0.05 eV, and any change that r²SCAN found in a larger supercell is added in each. Unless it's noted otherwise, the r²SCAN and rev-vdW-DF2 values are VASP's, shifted by our DFT code's difference from it on single points in r²SCAN. The HSE06 value comes from the same code and supercells as its levels, with no dispersion forces. The rev-vdW-DF2 value comes from single points in VASP on r²SCAN's structures and spins, at each charge within 0.5 eV of the lowest in r²SCAN. HSE06's and rev-vdW-DF2's formation energies haven't been checked against measurements.", "r²SCAN": {"program": "VASP, shifted towards our DFT code", "charge": 2, "energy_eV": -0.88}, "HSE06": {"no_value": "It isn't settled in this method."}, "rev-vdW-DF2": {"program": "VASP, shifted towards our DFT code", "charge": 2, "energy_eV": -0.74}, "agreement": {"on_the_sign": "they agree", "spread_eV": 0.14, "spread_as_percent_of_the_mean_size": 17}}, "explaining_quantities": {"about": "These are for the first supercell, and the charges that came out stable, except those whose energy is only an estimate. Each functional relaxes from the last one's structure, and stops once it's predicted to gain under 8 meV more (16 in r²SCAN, after its first step), so distances may be a few hundredths of an Å off its own minimum, or still the last one's. One k-point can split bonds that should be equal, by as much as 6% for a soft centre in a narrow gap, and so a splitting of that size doesn't show a real distortion. A guest's move off its site may be false too. Orbitals are Kohn–Sham ones at the supercell's one k-point, which misses the band edges, and count from that functional's own valence-band top with no correction for the cell's charge, so they aren't transition levels. The nearest atoms needn't all be bonded.", "host_band_edges_on_r²SCAN's_structure_with_the_mean_potentials_aligned": {"r²SCAN": {"valence_band_top_eV": 0.0, "conduction_band_bottom_eV": 2.16}, "HSE06": {"valence_band_top_eV": -0.56, "conduction_band_bottom_eV": 3.07}}, "host_static_permittivity_in_r²SCAN_principal_values": [28.2, 28.2, 28.2], "r²SCAN": {"moments_and_shares": "within VASP's atomic spheres", "by_charge": {"+6": {"nearest_atoms_Å": {"O": [1.82, 1.83, 1.84, 1.84]}, "largest_move_of_a_host_atom_Å": 0.55, "the_cell's_moment_μB": 0, "highest_filled_orbital": {"eV": -0.19, "percent_on_the_guest": 1}, "lowest_empty_orbital": {"eV": 1.57, "percent_on_the_guest": 33}}, "+4": {"nearest_atoms_Å": {"O": [2.13, 2.13, 2.13, 2.14, 2.18, 2.18, 2.19, 2.19]}, "largest_move_of_a_host_atom_Å": 0.23, "the_cell's_moment_μB": 2, "moment_on_the_guest_μB": 1.39, "highest_filled_orbital": {"eV": 0.33, "percent_on_the_guest": 51}, "lowest_empty_orbital": {"eV": 1.67, "percent_on_the_guest": 40}}, "+2": {"nearest_atoms_Å": {"O": [2.2, 2.2, 2.2, 2.2, 2.21, 2.21, 2.21, 2.21]}, "largest_move_of_a_host_atom_Å": 0.16, "the_cell's_moment_μB": 0, "highest_filled_orbital": {"eV": 1.17, "percent_on_the_guest": 54}, "lowest_empty_orbital": {"eV": 2.17, "percent_on_the_guest": 0}}}}, "HSE06": {"moments_and_shares": "Hirshfeld's and Voronoi's, in our DFT code", "by_charge": {"+6": {"is_settled": false, "nearest_atoms_Å": {"O": [1.8, 1.8, 1.8, 1.8]}, "largest_move_of_a_host_atom_Å": 0.58, "the_cell's_moment_μB": 0, "highest_filled_orbital": {"eV": -0.21, "percent_on_the_guest": 0}, "lowest_empty_orbital": {"eV": 2.97, "percent_on_the_guest": 33}}, "+4": {"is_settled": false, "nearest_atoms_Å": {"O": [2.12, 2.12, 2.12, 2.12, 2.17, 2.17, 2.17, 2.18]}, "largest_move_of_a_host_atom_Å": 0.24, "the_cell's_moment_μB": 2, "moment_on_the_guest_μB": 1.33, "highest_filled_orbital": {"eV": 0.52, "percent_on_the_guest": 44}, "lowest_empty_orbital": {"eV": 2.94, "percent_on_the_guest": 38}}, "+3": {"is_settled": false, "nearest_atoms_Å": {"O": [2.17, 2.17, 2.17, 2.17, 2.19, 2.19, 2.19, 2.19]}, "largest_move_of_a_host_atom_Å": 0.22, "the_cell's_moment_μB": 1, "moment_on_the_guest_μB": 0.68, "highest_filled_orbital": {"eV": 1.47, "percent_on_the_guest": 50}, "lowest_empty_orbital": {"eV": 2.92, "percent_on_the_guest": 39}}, "+2": {"is_settled": false, "nearest_atoms_Å": {"O": [2.21, 2.21, 2.21, 2.21, 2.21, 2.21, 2.21, 2.21]}, "largest_move_of_a_host_atom_Å": 0.15, "the_cell's_moment_μB": 0, "highest_filled_orbital": {"eV": 1.49, "percent_on_the_guest": 50}, "lowest_empty_orbital": {"eV": 3.68, "percent_on_the_guest": 0}}}}, "DD-RSH-CAM": {"moments_and_shares": "Hirshfeld's and Voronoi's, in our DFT code", "by_charge": {"+6": {"is_settled": false, "nearest_atoms_Å": {"O": [1.78, 1.78, 1.79, 1.79]}, "largest_move_of_a_host_atom_Å": 0.59, "the_cell's_moment_μB": 0, "highest_filled_orbital": {"eV": -0.27, "percent_on_the_guest": 0}, "lowest_empty_orbital": {"eV": 3.54, "percent_on_the_guest": 42}}, "+4": {"is_settled": false, "nearest_atoms_Å": {"O": [2.11, 2.11, 2.12, 2.12, 2.18, 2.18, 2.18, 2.18]}, "largest_move_of_a_host_atom_Å": 0.24, "the_cell's_moment_μB": 2, "moment_on_the_guest_μB": 1.4, "highest_filled_orbital": {"eV": 0.49, "percent_on_the_guest": 45}, "lowest_empty_orbital": {"eV": 3.63, "percent_on_the_guest": 44}}, "+3": {"is_settled": false, "nearest_atoms_Å": {"O": [2.18, 2.18, 2.18, 2.18, 2.19, 2.19, 2.19, 2.19]}, "largest_move_of_a_host_atom_Å": 0.23, "the_cell's_moment_μB": 1, "moment_on_the_guest_μB": 0.71, "highest_filled_orbital": {"eV": 1.65, "percent_on_the_guest": 53}, "lowest_empty_orbital": {"eV": 3.6, "percent_on_the_guest": 45}}, "+2": {"is_settled": false, "nearest_atoms_Å": {"O": [2.21, 2.21, 2.21, 2.21, 2.22, 2.22, 2.22, 2.22]}, "largest_move_of_a_host_atom_Å": 0.14, "the_cell's_moment_μB": 0, "highest_filled_orbital": {"eV": 1.68, "percent_on_the_guest": 53}, "lowest_empty_orbital": {"eV": 5.16, "percent_on_the_guest": 0}}}}}, "structure": {"host": {"relaxed_in": "r²SCAN", "relaxed_by": "our DFT code", "cell": {"a": 5.438}, "sites": [["Ce", "4a", 0, 0, 0], ["O", "8c", 0.25, 0.25, 0.25]], "starting_structure": "a measured one from the Crystallography Open Database"}, "defect_in_r²SCAN": {"supercell_vectors_Å": [[-2.719, 5.438, 8.156], [8.156, 5.438, 2.719], [-8.156, 5.438, -2.719]], "the_16_nearest_atoms_from_the_guest_by_charge_Å": {"+6": [["O", -1.04, 1.03, -1.09], ["O", 1.05, 1.0, 1.13], ["O", 1.09, -1.09, -0.99], ["O", -1.04, -1.08, 1.06], ["O", 1.41, 1.35, -1.28], ["O", -1.41, 1.36, 1.32], ["O", -1.33, -1.41, -1.4], ["O", 1.39, -1.47, 1.48], ["Ce", -3.03, -0.01, 0.01], ["Ce", 0.04, -0.12, -3.03], ["Ce", 0.02, 3.03, 0.03], ["Ce", 3.05, -0.02, 0.07], ["Ce", 0.01, -0.13, 3.06], ["Ce", 0.03, -3.09, 0.04], ["O", -1.36, 3.95, -1.36], ["O", -1.35, 1.31, -3.97]], "+4": [["O", -1.22, 1.22, -1.24], ["O", 1.23, 1.22, 1.24], ["O", -1.24, -1.24, 1.22], ["O", 1.25, -1.24, -1.23], ["O", -1.27, 1.25, 1.25], ["O", 1.27, 1.25, -1.25], ["O", -1.25, -1.26, -1.27], ["O", 1.26, -1.27, 1.27], ["Ce", 0.02, -0.01, -2.94], ["Ce", 0.0, 2.94, 0.0], ["Ce", -2.94, 0.0, -0.02], ["Ce", -0.01, -0.01, 2.94], ["Ce", 2.94, -0.01, 0.02], ["Ce", 0.0, -2.95, 0.0], ["O", -1.38, 4.07, -1.38], ["O", 1.38, 4.07, 1.38]], "+2": [["O", 1.27, 1.27, 1.28], ["O", -1.27, 1.27, -1.28], ["O", -1.28, -1.27, 1.27], ["O", 1.28, -1.27, -1.27], ["O", 1.28, 1.27, -1.27], ["O", -1.27, -1.27, -1.28], ["O", 1.27, -1.28, 1.28], ["O", -1.28, 1.27, 1.27], ["Ce", 0.01, 0.0, -2.87], ["Ce", 2.88, 0.0, 0.01], ["Ce", -2.88, 0.0, -0.01], ["Ce", -0.01, 0.0, 2.87], ["Ce", 0.0, 2.88, 0.0], ["Ce", 0.0, -2.88, 0.0], ["O", 4.08, 1.38, 1.38], ["O", 1.38, -1.38, -4.08]]}}}, "notes": {"on all the methods": ["Charges from +6 to +2 were calculated, in a supercell of 60 atoms whose images lie 10.2 Å apart. There, at one mean-value k-point, away from Γ, VASP relaxed 57 defect structures with PBEsol, and then, with r²SCAN, the best at each charge that the defect held. A relaxation stops, often at its first step in the second functional, once it is predicted to gain under 4 meV more in the first or 8 meV in the second (16 after its first step), and that gain is counted. One that runs out of steps may have up to 50 meV left. The size correction (after Kumagai and Oba) uses a static permittivity of 28. Of the structures in PBEsol, 44 began from random places, at charges of +6, +5, +4, +3 and +2. Where PBEsol left other forms near the best there, the lowest few were relaxed in r²SCAN too. Last, two in PBEsol began from the best structure of a nearby charge. That stage found no clearly lower state that is counted.", "Only its likeliest places and some random ones were calculated, so a lower one may have been missed.", "A guest that takes a host atom's site, and leaves that atom between the others, can count as this defect too, but the search often misses such forms. The values aren't compared with those of the two as separate defects, which may cost less.", "Only the nearest neighbours are listed, so longer bonds may be left out.", "Every value leaves out spin–orbit coupling, which in r²SCAN narrows the host's gap by 0.07 eV (3%).", "The host was relaxed with its symmetry kept. On a coarser k-mesh that both codes took, VASP's gap with the supercell's PAW files differs from our DFT code's in HSE06 by −0.149 eV (−4.1%), and in DD-RSH-CAM by −0.248 eV (−4.8%). The conduction-band bottom is set by our DFT code's gap, so depths below it from VASP's cells would change by as much against VASP's own.", "DD-RSH-CAM's share of exact exchange comes from the electronic permittivity in r²SCAN, and wasn't made self-consistent. Fitted to the screening in the random-phase approximation on r²SCAN's bands, its inverse range is 1.46 Å⁻¹.", "The search can still miss a lower structure. In 91 settled defects of a random sample, twelve further random starting structures at each charge that they held lowered the least energy at some Fermi level by over 0.1 eV in 11, in r²SCAN's first supercell. The median of those falls was 0.4 eV (17% of the gap), and the largest 1.9 eV. Counting unstable charges too, 27 of 424 states fell by over 0.1 eV. This record's values include no such further random structures.", "To scale any error here, 0.1 eV is 2.8% of this crystal's gap in HSE06. The tests and other runs of ours that the methods' notes cite mostly used earlier builds of the programs."], "on r²SCAN": ["Aligned by the mean electrostatic potential, HSE06's valence-band top lies 0.56 eV below r²SCAN's, and its conduction-band bottom 0.91 eV above r²SCAN's, whose gap is 2.16 eV with the supercell's settings. Unless it is said below, a deep level stays put while those edges move, so its depth changes by that edge's shift.", "With r²SCAN, VASP also relaxed the states that are stable or nearly so in a larger supercell, of 117 atoms whose images lie 12.8 Å apart, and corrected them likewise. That changed their energies by −0.08 eV at +6, 0.00 eV at +5, +0.03 eV at +4, +0.03 eV at +3 and 0.00 eV at +2. The results include those changes, while the structures and the relaxation that follows a capture are the first cell's. Any other charge takes the change of the nearest one that was repeated. Counting from the valence-band top, the first cell alone gave (+6/+4) at 1.07 eV; (+4/+3) at 1.73 eV; (+3/+2) at 1.76 eV; (+2/+1) not settled; (+1/0) not settled.", "The level (+6/+4) takes more than one electron at once (negative U), and there the charge +5 lies 0.11 eV higher. The level (+4/+2) takes more than one electron at once, but there the charge +3 lies 0.00 eV higher, so near that a negative U isn't shown. It isn't known whether the defect can turn negative.", "At a charge of +4, with two unpaired electrons and 75% of the atoms' spin on one Mo, it has 8 O at 2.13 to 2.19 Å. At a charge of +2, it has 8 O at 2.21 Å. At a charge of +6, it has 4 O at 1.83 Å.", "From its element at 0 K, whatever else that would form, it costs 0.04 eV less.", "At a charge of +4 the defect can capture an electron from the conduction-band bottom, which frees 1.90 eV. The atoms then move, by 1.2 amu^½ Å in mass-weighted distance, and give 0.29 eV to phonons, so the emission peaks at 1.61 eV. Of that relaxation, 0.13 eV is the correction for the cell's size, mostly for the ions' polarisation beyond it. The motion and its forces are only those within the cell. By the forces that set off that motion, the phonons' mean energy is 47 meV, and so the Huang–Rhys factor is 6.2. That makes the band 0.28 eV wide at half its height in the cold, and 0.33 eV at 300 K. The two states' parabolas cross 2.2 eV up, which is the classical barrier to capture without light. Any error in HSE06's gap passes into these energies. This capture is at the level (+4/+3), 1.73 eV above the valence-band top and 1.90 eV below the conduction-band bottom. That isn't among the levels above, since the state at a charge of +3 misses being stable by 0.00 eV where it comes nearest. In that state, with one unpaired electron and 81% of the atoms' spin on one Mo, it has 8 O at 2.18 Å. Stiff modes rule the phonons' mean energy, so the Huang–Rhys factor is a lower bound. This isn't the light of a transition within Mo's own d or f shells, which wasn't calculated. The electron is taken from its band's edge, though by this method it first traps itself in this crystal, by 0.25 eV, which would lower the zero-phonon line by as much. In our tests of an earlier version of this method in GaN, emission peaks were 0.15 to 0.9 eV too low, or 4 to 26% of its gap.", "Where Mo has a partly filled d or f shell, its levels are less sure, since r²SCAN misplaces such a shell. Much of the conduction-band bottom lies on Ce, whose 4f levels r²SCAN misplaces, so the defect's levels are less sure than usual. At a charge of +6 the correction for the cell's size is 3.7 eV. It takes the charge as a point, and hasn't been tested here at so high a charge, so what rests on that state is less sure than usual.", "These further numbers aren't settled. With a calculated band mass of 3.3 free-electron masses, a hydrogen-like model would bind the electron at a charge of +1 by roughly 0.23 eV, though it doesn't hold for so tight an orbit.", "Whether a charge more negative than +2 is stable isn't known, since that turns on an energy that this method can't give.", "These numbers aren't settled, and are only for information. With the Fermi level at the valence-band top, the formation energy came out at −1.01 eV or less at a charge of +1 and 2.56 eV or less at 0. A bound isn't a run's energy, but that of the next charge with a weakly bound carrier added.", "O₂ is taken as no richer than at 1000 K and 1 bar, and all else is at 0 K. With the Fermi level less than 2.23 eV above the valence-band top its energy is below zero, so it would form until it had pushed the Fermi level back.", "The size correction reaches 3.7 eV in the first supercell, so the energy at a charge of +6, +5 and +4 is less sure. HSE06 often makes so wide a gap too narrow, by a few tenths of an eV or, in the widest, by over 2 eV, so levels may lie further from one edge or both than is given, and one just inside the true gap may be missed. The edges' error also passes into the formation energies of charged states, and of those with a shallow or localised carrier.", "The chemical potentials rest on energies at 0 K in r²SCAN, by our DFT code, of the elements, the host and any competing phases, each relaxed within its symmetry and searched for lower magnetic states in small cells. Those phases were picked from lists of known and predicted crystals by earlier calculations and learned potentials' estimates, so one may have been missed. Unmeasured cells that seem to be only the host with a little of the guest weren't counted."], "on HSE06": ["Our DFT code then relaxed the perfect cell and five of the defect's structures in HSE06, on the same lattice. The perfect cell's atoms hardly moved. The valence-band top is the perfect cell's highest level, moved by HSE06's step from its k-point to the true top, and the gap of 3.6 eV is HSE06's by our DFT code.", "The study in r²SCAN has these doubts. Whether a charge more negative than +2 is stable isn't known, since that turns on an energy that this method can't give. The hybrid started only from its structures, so a level beside a charge of +1 and 0 isn't settled here either.", "At each structure's end our DFT code searched for a lower electronic state, with the net spin free. The atoms were held in that search, so it can miss a state that is lower only once they have moved. For the states that count it found none more than 0.03 eV lower.", "With r²SCAN, VASP also relaxed the states that are stable or nearly so in a larger supercell, of 117 atoms whose images lie 12.8 Å apart, and corrected them likewise. That changed their energies by −0.08 eV at +6, 0.00 eV at +5, +0.03 eV at +4, +0.03 eV at +3 and 0.00 eV at +2. HSE06 wasn't run in that cell, and its energies at those charges are given the same changes. Any other charge takes the change of the nearest one that was repeated.", "As the Fermi level rises through the gap, the defect's charge seems to go from +6 to +4, then +3, then +2, then +1, then 0. (+6/+4) lies 1.41 eV above the valence-band top and 2.22 eV below the conduction-band bottom. It takes more than one electron at once, but there the charge +5 lies 0.06 eV higher, so near that a negative U isn't shown. (+4/+3) lies 1.87 eV above the valence-band top and 1.76 eV below the conduction-band bottom. (+3/+2) lies 1.99 eV above the valence-band top and 1.64 eV below the conduction-band bottom. (+2/+1) isn't settled: at a charge of +1, its electron might trap itself in so polar a crystal, and no distortion that would trap it was calculated. (+1/0) isn't settled: at a charge of +1, its electron might trap itself in so polar a crystal, and no distortion that would trap it was calculated. It isn't known whether the defect can turn negative.", "Counting from the valence-band top, the study from r²SCAN's energies, in the same gap, has (+6/+4) at 1.12 eV; (+4/+2) at 1.73 eV; (+2/+1) not settled; (+1/0) not settled. Not all of that study's levels are settled.", "At a charge of +4, with two unpaired electrons and 66% of the atoms' spin on one Mo, it has 8 O at 2.12 to 2.18 Å. At a charge of +3, with one unpaired electron and 68% of the atoms' spin on one Mo, it has 8 O at 2.18 Å. At a charge of +6, it has 4 O at 1.80 Å. At a charge of +2, it has 8 O at 2.21 Å.", "The defect's own relaxation in HSE06 gained 0.15 eV at +6, 0.07 eV at +5, 0.02 eV at +4, 0.03 eV at +3 and 0.02 eV at +2.", "At a charge of +3 the defect can capture a hole from the valence-band top, which frees 1.87 eV. The atoms then move, by 1.5 amu^½ Å in mass-weighted distance, and give 0.62 eV to phonons, so the emission peaks at 1.25 eV. Of that relaxation, 0.30 eV is the correction for the cell's size, mostly for the ions' polarisation beyond it. The motion and its forces are only those within the cell. By the forces that set off that motion, the phonons' mean energy is 56 meV, and so the Huang–Rhys factor is 11. That makes the band 0.44 eV wide at half its height in the cold, and 0.49 eV at 300 K. The two states' parabolas cross 0.62 eV up, which is the classical barrier to capture without light. Any error in HSE06's gap passes into these energies. Stiff modes rule the phonons' mean energy, so the Huang–Rhys factor is a lower bound. This isn't the light of a transition within Mo's own d or f shells, which wasn't calculated. This hybrid's light, as it's calculated here, wasn't checked against measurement.", "Where Mo has a partly filled d or f shell, its levels are less sure, since its starting structures and spins come from semilocal functionals, and a hybrid too can misplace such a shell. Much of the conduction-band bottom lies on Ce, whose 4f levels r²SCAN misplaces, so the defect's levels are less sure than usual. At a charge of +6 the correction for the cell's size is 1.8 eV. It takes the charge as a point, and hasn't been tested here at so high a charge, so what rests on that state is less sure than usual.", "The charge +3 is stable by only 0.06 eV, which is within this method's error, so it may not be stable at all. HSE06 often makes so wide a gap too narrow, by a few tenths of an eV or, in the widest, by over 2 eV, so levels may lie further from one edge or both than is given, and one just inside the true gap may be missed."], "on DD-RSH-CAM": ["Our DFT code then relaxed the perfect cell and five of the defect's structures in DD-RSH-CAM, on the same lattice. The perfect cell's atoms hardly moved. The valence-band top is the perfect cell's highest level, moved by DD-RSH-CAM's step from its k-point to the true top, and the gap of 5.1 eV is DD-RSH-CAM's by our DFT code. DD-RSH-CAM's share of exact exchange falls from 100% at short range to 15% at long range, which is the inverse of the crystal's electronic permittivity, and is half way between at 0.3 Å. Where a band edge is made of f levels, DD-RSH-CAM's gap can be far too wide. In our tests of CeO₂ and ThO₂, whose f shells are empty, it is 5.0 and 7.3 eV, where HSE06 gives 3.6 and 6.1.", "The study in r²SCAN has these doubts. Whether a charge more negative than +2 is stable isn't known, since that turns on an energy that this method can't give. The hybrid started only from its structures, so a level beside a charge of +1 and 0 isn't settled here either.", "At each structure's end our DFT code searched for a lower electronic state, with the net spin free. The atoms were held in that search, so it can miss a state that is lower only once they have moved. For the states that count it found none more than 0.03 eV lower.", "With r²SCAN, VASP also relaxed the states that are stable or nearly so in a larger supercell, of 117 atoms whose images lie 12.8 Å apart, and corrected them likewise. That changed their energies by −0.08 eV at +6, 0.00 eV at +5, +0.03 eV at +4, +0.03 eV at +3 and 0.00 eV at +2. DD-RSH-CAM wasn't run in that cell, and its energies at those charges are given the same changes. Any other charge takes the change of the nearest one that was repeated.", "As the Fermi level rises through the gap, the defect's charge seems to go from +6 to +4, then +3, then +2, then +1, then 0. (+6/+4) lies 1.65 eV above the valence-band top and 3.48 eV below the conduction-band bottom. It takes more than one electron at once, but there the charge +5 lies 0.02 eV higher, so near that a negative U isn't shown. (+4/+3) lies 2.27 eV above the valence-band top and 2.87 eV below the conduction-band bottom. (+3/+2) lies 2.39 eV above the valence-band top and 2.75 eV below the conduction-band bottom. (+2/+1) isn't settled: at a charge of +1, its electron might trap itself in so polar a crystal, and no distortion that would trap it was calculated. (+1/0) isn't settled: at a charge of +1, its electron might trap itself in so polar a crystal, and no distortion that would trap it was calculated. It isn't known whether the defect can turn negative.", "Counting from the valence-band top, the study from r²SCAN's energies, in HSE06's gap of 3.6 eV, has (+6/+4) at 1.12 eV; (+4/+2) at 1.73 eV; (+2/+1) not settled; (+1/0) not settled. That puts (+6/+4) 2.50 eV and (+4/+2) 1.90 eV below HSE06's conduction-band bottom. Not all of that study's levels are settled.", "At a charge of +4, with two unpaired electrons and 70% of the atoms' spin on one Mo, it has 8 O at 2.11 to 2.18 Å. At a charge of +3, with one unpaired electron and 71% of the atoms' spin on one Mo, it has 8 O at 2.18 Å. At a charge of +6, it has 4 O at 1.79 Å. At a charge of +2, it has 8 O at 2.22 Å.", "The defect's own relaxation in DD-RSH-CAM gained 0.31 eV at +6, 0.16 eV at +5, 0.04 eV at +4, 0.05 eV at +3 and 0.06 eV at +2.", "At a charge of +3 the defect can capture an electron from the conduction-band bottom, which frees 2.75 eV. The atoms then move, by 1.6 amu^½ Å in mass-weighted distance, and give 0.52 eV to phonons, so the emission peaks at 2.23 eV. Of that relaxation, 0.17 eV is the correction for the cell's size, mostly for the ions' polarisation beyond it. The motion and its forces are only those within the cell. By the forces that set off that motion, the phonons' mean energy is 54 meV, and so the Huang–Rhys factor is 9.5. That makes the band 0.40 eV wide at half its height in the cold, and 0.45 eV at 300 K. The two states' parabolas cross 2.4 eV up, which is the classical barrier to capture without light. Any error in DD-RSH-CAM's gap passes into these energies. Stiff modes rule the phonons' mean energy, so the Huang–Rhys factor is a lower bound. This isn't the light of a transition within Mo's own d or f shells, which wasn't calculated. This hybrid's light, as it's calculated here, wasn't checked against measurement.", "Where Mo has a partly filled d or f shell, its levels are less sure, since its starting structures and spins come from semilocal functionals, and a hybrid too can misplace such a shell. Much of the conduction-band bottom lies on Ce, whose 4f levels r²SCAN misplaces, so the defect's levels are less sure than usual. At a charge of +6 the correction for the cell's size is 2.1 eV. It takes the charge as a point, and hasn't been tested here at so high a charge, so what rests on that state is less sure than usual.", "The charge +3 is stable by only 0.06 eV, which is within this method's error, so it may not be stable at all."]}, "run_times": ["HSE06 single point, with a search for lower states, in our DFT code, 2 runs (60 to 61 atoms): 368 to 1,243 s each on 8 vCPUs (AMD EPYC, Intel Xeon).", "HSE06 relaxation, with a search for lower states, in our DFT code, 6 runs (60 to 61 atoms): 157 to 2,624 s each on 8 vCPUs (AMD EPYC, Intel Xeon).", "HSE06 band edges of the host in our DFT code (3 atoms): 9 s on 16 vCPUs (AMD EPYC).", "DD-RSH-CAM single point, with a search for lower states, in our DFT code, 2 runs (60 to 61 atoms): 704 to 804 s each on 8 vCPUs (AMD EPYC, Intel Xeon).", "DD-RSH-CAM relaxation, with a search for lower states, in our DFT code, 6 runs (60 to 61 atoms): 226 to 7,839 s each on 8 vCPUs (AMD EPYC, Intel Xeon).", "DD-RSH-CAM band edges of the host in our DFT code (3 atoms): 10 s on 16 vCPUs (AMD EPYC).", "HSE06 single point of a reference in our DFT code (1 atoms): 21 s on 8 vCPUs (AMD EPYC).", "r²SCAN single point, with a search for lower states, in our DFT code, 4 runs (60 to 61 atoms): 41 to 218 s each on 8 vCPUs (AMD EPYC, Intel Xeon).", "r²SCAN single point of a reference in our DFT code (1 atoms): 4 s on 8 vCPUs (AMD EPYC)."]}